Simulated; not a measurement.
{"formula": "SrNi2AsP", "space_group": "I4mm", "property": "band gap", "method": {"name": "HSE06, without phonons or spin–orbit coupling", "program": "dft", "known_error": "In our tests HSE06 closed several narrow gaps, of up to 0.3 eV, and an optical one of 0.75 eV. A zero can also be false where the real crystal has a lower symmetry."}, "structure": {"cell": {"a": 3.969, "c": 11.128}, "sites": [["Sr", "2a", 0, 0, 0], ["Ni", "4b", 0, 0.5, 0.241], ["As", "2a", 0, 0, 0.3531], ["P", "2a", 0, 0, 0.6506]], "relaxed_in": "r²SCAN", "starting_structure": "a calculated one from the Open Quantum Materials Database"}, "values": {"band_gap_eV": 0.0}, "ground_state": {"method": "r²SCAN", "program": "dft", "energy_above_hull_meV_per_atom": 62, "band_gap_eV": 0.0, "magnetic_order": "none"}, "run_times": {"this_property": ["HSE06 single point with band energies (5 atoms, 243 k-points, bands at 8 k-points): 20 s on 16 vCPUs (AMD EPYC)."]}}